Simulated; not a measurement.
{"formula": "Ba2SiSe5", "space_group": "Cm", "property": "effective masses", "method": {"name": "r²SCAN+rVV10 without spin–orbit coupling or phonons, as the bare bands' conductivity masses, averaged over each edge's carriers at 300 K", "program": "The DFT code and BoltzTraP2 26.3.1", "known_error": "Our tests don't cover masses that fail their checks, or that are from a gap under 0.1 eV."}, "notes": ["The remaining notes are on the crystal's structure and ground state.", "The gap in r²SCAN+rVV10 is typically 20 to 30% too narrow, by our tests."], "caution": "Some of these results are doubtful; see the notes after them.", "values": {"electron_mass_mₑ": null, "hole_mass_mₑ": null}, "structure": {"cell": {"a": 8.641, "b": 10.476, "c": 7.072, "beta": 130.83}, "sites": [["Ba", "4b", 0, 0.2386, 0], ["Si", "2a", 0.1304, 0, 0.6521], ["Se", "2a", 0.3118, 0, 0.0674], ["Se", "2a", 0.3474, 0, 0.5579], ["Se", "2a", 0.6891, 0, 0.9431], ["Se", "4b", 0.4771, 0.3085, 0.5077]], "relaxed_in": "r²SCAN+rVV10", "starting_structure": "a calculated one from the Alexandria database"}, "ground_state": {"method": "r²SCAN+rVV10", "program": "dft", "energy_above_hull_meV_per_atom": 88, "magnetic_order": "none"}, "notes_on_the_results": {"notes": ["Carrier masses, by BoltzTraP2 on the DFT code's bands in r²SCAN+rVV10 without spin–orbit coupling, whose gap is 1.17 eV. They are averaged over the carriers in all of a band edge's valleys at 300 K, with one relaxation time. Below, k is in the reciprocal axes of the conventional cell. The figures in these notes are only a guide, and aren't given as values.", "Electrons, whose edge lies at a point near k = (0.26, 0, 0.27): 0.45 mₑ at 18° from the normal to the bc plane, 2.80 along b and 3.32 at 18° from c, with a harmonic mean of 1.04. Their band comes within 0.02 eV of that edge at a point near k = (0, 0.33, 0.5). Their density-of-states mass, with all bands and valleys, is 2.55 mₑ. At the edge's own wavevector, the next band lies 1.75 eV higher. Among the states within 0.1 eV of the edge, that vertical distance falls to about 1.45 eV.", "Holes, whose edge lies at a point near k = (0.07, 0, 0.18): 0.52 mₑ along b, 1.12 at 7° from a and 2.24 at 7° from the normal to the ab plane, with a harmonic mean of 0.92. Their density-of-states mass, with all bands and valleys, is 1.70 mₑ. At the edge's own wavevector, the next band lies 0.64 eV lower. Among the states within 0.1 eV of the edge, that vertical distance falls to about 0.46 eV.", "The interpolation failed our checks on a uniform k-mesh of 216 points, so these masses are from one of 648, with any finer points near the band edges.", "These masses aren't settled, since they fail our usual checks: an interpolated band edge lies 16 meV from the calculated one."]}, "run_times": {"this_property": ["r²SCAN+rVV10 single point with band energies, 13 runs (8 atoms, 45 k-points): from 11 s (bands at 68 k-points) to 74 s (bands at 2,125 k-points) on 16 vCPUs, summing to 6.0 min.", "r²SCAN+rVV10 single point with band energies, 4 runs (8 atoms, 45 k-points): from 7 s (bands at 2 k-points) to 12 s (bands at 25 k-points) on 4 vCPUs (AMD EPYC), summing to 39 s.", "BoltzTraP2, band interpolation and Boltzmann transport (8 atoms, 2 bands, 590 irreducible k-points): 28 s on 4 vCPUs (AMD EPYC).", "BoltzTraP2, band interpolation and Boltzmann transport (8 atoms, 2 bands, 1,656 irreducible k-points): 2.9 min on 32 vCPUs (AMD EPYC).", "Together these used 3.2 vCPU-hours."]}}